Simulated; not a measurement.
{"formula": "KFePdO4", "space_group": "P2/m", "property": "magnetic ordering temperature, exchange couplings and magnons", "method": {"name": "r²SCAN+U (U = 2.5 eV on Fe) fit to collinear orders' energies, with a classical Monte Carlo", "program": "The DFT code and UppASD 6.0.2", "known_error": "On oxides and fluorides with a U it was mostly too low, and came within a quarter of the measured ordering temperature for 7 of 9 in our first test but only 1 of 11 in a second, where it gave 0.1 to 2 times the measured one, and it was far too high for a ferromagnetic iodide."}, "notes": ["The couplings are from the energies of collinear orders, with the relaxed crystal held. 20 runs were made, in cells of up to 28 atoms. The k-meshes have 24 to 48 points.", "The magnons are from linear spin-wave theory without anisotropy.", "The Curie–Weiss temperature is much rougher than an ordering temperature, and can have the wrong sign where couplings compete.", "A coupling's neighbours are the number of such pairs that an atom of its first site has, on average.", "With the same couplings, quantum spins S would have mean-field and Curie–Weiss temperatures (S + 1)/S times as large as these classical ones.", "With a U the couplings and magnons may still be too strong. Classical spins order too low, which can hide that in the temperature.", "The remaining notes are on the crystal's structure and ground state.", "In our tests on oxides, the gap in r²SCAN with a U missed measured ones by 0.5 eV on average, and was about as often too wide as too narrow.", "r²SCAN+U can choose the wrong magnetic order, or give one to a crystal that really has none."], "values": {"neel_temperature_K": 19, "mean_field_temperature_K": 40, "curie_weiss_temperature_K": 11, "model_keeps_the_order": true, "magnon_bandwidth_meV": 8.7, "fastest_magnon_speed_km_per_s": 1.2, "slowest_magnon_speed_km_per_s": 0.29, "mean_spins_with_what_they_induce_μB": {"Fe": 5.0}, "chief_couplings": [{"pair": "Fe–Fe", "distance_Å": 3.06, "neighbours": 2, "spins": "parallel", "J_meV": 4.49}, {"pair": "Fe–Fe", "distance_Å": 5.23, "neighbours": 2, "spins": "opposed", "J_meV": 0.57}, {"pair": "Fe–Fe", "distance_Å": 6.05, "neighbours": 4, "spins": "opposed", "J_meV": -1.2}, {"pair": "Fe–Fe", "distance_Å": 6.11, "neighbours": 2, "spins": "parallel", "J_meV": -1.2}, {"pair": "Fe–Fe", "distance_Å": 7.12, "neighbours": 2, "spins": "opposed", "J_meV": -0.08}]}, "structure": {"cell": {"a": 5.227, "b": 3.055, "c": 6.494, "beta": 106.03}, "sites": [["K", "1a", 0, 0, 0], ["Fe", "1g", 0.5, 0, 0.5], ["Pd", "1f", 0, 0.5, 0.5], ["O", "2m", 0.2159, 0, 0.6631], ["O", "2n", 0.2748, 0.5, 0.3341]], "relaxed_in": "r²SCAN+U (U = 2.5 eV on Fe)", "starting_structure": "a calculated one, made by putting other elements into a structure from the Materials Project or the Crystallography Open Database and relaxing it with the learned potential PET-OMat"}, "ground_state": {"method": "r²SCAN+U", "program": "dft", "energy_above_hull_meV_per_atom": 0, "magnetic_order": "antiferromagnetic"}, "notes_on_the_results": {"notes": ["They are fitted to E = −Σ J e·e over pairs of unit vectors, so a positive J favours parallel spins. There are 7 couplings, out to 7.2 Å, which take in those of longer bonds. Of the couplings, 2 are too small to tell from none, and taken as none. The fit misses the energies by 0.09 meV per spin, where those energies span 14 meV per spin.", "All of one atom's couplings add up to: Fe +10.4 meV. In such a sum each counts as positive where it favours this order. In the model, parallel spins lie 3.8 meV per spin above this order, with the structure held.", "In the model this order is stable against every small turn, so no spiral, canting or other order lies lower.", "The remaining notes are on the crystal's structure and ground state.", "The crystal's relaxation began in space group P-1 with 7 atoms in the primitive cell, and ended within 0.03 Å of the higher symmetry of space group P2/m."]}, "run_times": {"this_property": ["r²SCAN+U single point, 14 runs (14 atoms, 48 k-points, spin-polarised): 12 to 19 s each on 4 vCPUs (Intel Xeon), summing to 3.5 min.", "r²SCAN+U single point, 6 runs (28 atoms, 24 k-points, spin-polarised): 8 to 19 s each on 16 vCPUs (Intel Xeon), summing to 74 s.", "UppASD, classical Heisenberg Monte Carlo temperature scan with the model's ground state and spin waves (2 spins and 12 couplings per cell, supercells of some thousands of spins): 17 s on 16 vCPUs (AMD EPYC).", "Together these used 38 vCPU-minutes."]}}